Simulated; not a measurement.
{"formula": "MnGeTe4", "space_group": "P2/m", "property": "band gap", "method": {"name": "HSE06, without phonons or spin–orbit coupling", "program": "dft", "known_error": "In our tests HSE06 left no gap in two magnets that are measured to have one of about 1 eV or more."}, "notes": ["The calculation keeps the crystal's symmetry, so it could miss a gap that needs orbitals or charges to order, or atoms to pair.", "The remaining notes are on the crystal's structure and ground state.", "r²SCAN+rVV10 can give a metal moments that are too large, or that the real one lacks, and can choose the wrong order."], "structure": {"cell": {"a": 6.693, "b": 3.784, "c": 6.915, "beta": 110.08}, "sites": [["Mn", "1a", 0, 0, 0], ["Ge", "1f", 0, 0.5, 0.5], ["Te", "2m", 0.2554, 0, 0.7732], ["Te", "2n", 0.25, 0.5, 0.2438]], "relaxed_in": "r²SCAN+rVV10", "starting_structure": "a calculated one from the Alexandria database"}, "values": {"band_gap_eV": 0.0}, "ground_state": {"method": "r²SCAN+rVV10", "program": "dft", "energy_above_hull_meV_per_atom": 66, "band_gap_eV": 0.0, "band_gap_with_spin_orbit_eV": 0.0, "magnetic_order": "ferromagnetic"}, "notes_on_the_results": {"notes": ["Neither spin has a gap at the Fermi level in HSE06."]}, "run_times": {"this_property": ["HSE06 single point with band energies, 2 runs (6 atoms, 96 k-points, bands at 6 k-points, spin-polarised): 42 to 49 s each on 16 vCPUs (AMD EPYC).", "PBEsol+U single point, 2 runs (6 atoms, 16 k-points, spin-polarised): 5 to 6 s each on 4 vCPUs (AMD EPYC).", "PBEsol+U search for the lowest filling of the orbitals (6 atoms, 16 k-points, spin-polarised, light settings): 6 s on 4 vCPUs (AMD EPYC).", "Together these used 25 vCPU-minutes."]}}